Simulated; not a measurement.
{"formula": "NaHBrCl", "space_group": "Cm", "property": "band gap", "method": {"name": "HSE06, without phonons or spin–orbit coupling, but for the values that name the coupling", "program": "dft"}, "notes": ["The change that spin–orbit coupling makes to the gap is from HSE06 made self-consistent with it."], "caution": "The crystal's structure or ground state is in some doubt; see the notes after the results.", "structure": {"cell": {"a": 6.99, "b": 4.489, "c": 6.889, "beta": 122.17}, "sites": [["Na", "2a", 0, 0, 0], ["H", "2a", 0.5032, 0, 0.4706], ["Br", "2a", 0.5125, 0, 0.7439], ["Cl", "2a", 0.4807, 0, 0.2511]], "relaxed_in": "r²SCAN+rVV10", "starting_structure": "a calculated one from the Alexandria database"}, "values": {"band_gap_eV": 5.82, "gap_type": "direct", "valence_top_at": "Γ", "conduction_bottom_at": "Γ", "least_direct_gap_eV": 5.82, "band_gap_with_spin_orbit_eV": 5.71, "least_direct_gap_with_spin_orbit_eV": 5.71}, "ground_state": {"method": "r²SCAN+rVV10", "program": "dft", "energy_above_hull_meV_per_atom": 41, "band_gap_eV": 5.24, "magnetic_order": "none"}, "notes_on_the_results": {"notes": ["The remaining notes are on the crystal's structure and ground state.", "The crystal's relaxation moved far from the starting structure."], "on_the_method": {"known_error": "In our tests on ten ionic halides to which it gave 4 to 6 eV, HSE06 was 1.1 to 2.6 eV narrower than the measured band gap."}}, "run_times": {"this_property": ["HSE06 single point with band energies (4 atoms, 63 k-points, bands at 5 k-points): 10 s on 16 vCPUs (Intel Xeon).", "r²SCAN+SOC single point with band energies (4 atoms, 60 k-points, with a search for the band edges over many further k-points): 8 s on 16 vCPUs (Intel Xeon).", "HSE06+SOC single point with band energies (4 atoms, 63 k-points, bands at 1 k-point): 28 s on 16 vCPUs (Intel Xeon).", "r²SCAN single point, 2 runs (4 atoms): 7 s (100 k-points) and 14 s (486 k-points) on 4 vCPUs (Intel Xeon).", "r²SCAN single point with band energies, 2 runs (4 atoms, 100 k-points): 7 s (bands at 5 k-points) and 17 s (bands at 179 k-points) on 4 vCPUs (Intel Xeon).", "Together these used 15 vCPU-minutes."]}}